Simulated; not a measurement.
{"formula": "Mn2NiIr9", "space_group": "P4/mmm", "property": "relaxed structure and formation energy", "method": {"name": "r²SCAN", "program": "our DFT code", "known_error": "On magnetic metals in our tests, it missed measured formation enthalpies by 0.08 eV per atom and volumes by 2% on average. Its competing phases and elements may have used any of our builds. Put on one zero, their energies agreed within 0.13 meV per atom in nine of ten, but about one magnetic run in fifty ended in another state."}, "notes": ["A learned potential took the relaxation's first steps, and DFT finished it. No distortion of lower symmetry was looked for, except any that an order of spins or orbitals brings, so the crystal may be unstable against one.", "The values with spin–orbit coupling rest on a further run, with no atom moved and the spins started along c. All the others leave it out. In our tests on six compounds, our DFT code and VASP differed by 0.01 eV per atom on average in the coupling's effect on the formation energy.", "The hull is built from a list of measured and predicted phases of these elements, in the same method. Most of those were relaxed by a learned potential and then loosely by DFT, which in a few left the potential's cell as it was.", "In our tests the cohesive energies of 22 transition metals missed by 0.4 eV per atom on average, and a compound carries its elements' errors in proportion.", "The states at the Fermi level are averaged over about 0.1 eV.", "A label such as Ir1 counts that element's sites, in the structure's order.", "The formation energy is relative to antiferromagnetic δ-Mn (lower in r²SCAN than its usual form), ferromagnetic fcc Ni and fcc Ir.", "Our list of phases has no other structure of this formula, so none was compared.", "r²SCAN can give a metal moments that are too large, or that the real one lacks, and can choose the wrong order."], "values": {"formation_energy_eV_per_atom": -0.131, "energy_above_hull_meV_per_atom": 47, "cohesive_energy_eV_per_atom": 6.4, "band_gap_eV": 0.0, "states_at_fermi_level_per_eV_per_atom": 0.9, "unenhanced_sommerfeld_coefficient_mJ_per_K2_per_mol_of_atoms": 2.12, "density_g_per_cm3": 19.06, "volume_Å3_per_atom": 13.78, "magnetic_order": "antiferromagnetic", "kind_of_order_is_decided_in_this_method": true, "net_moment_μB_per_formula_unit": 0.0, "formation_energy_with_spin_orbit_eV_per_atom": -0.141, "band_gap_with_spin_orbit_eV": 0.0, "states_at_fermi_level_with_spin_orbit_per_eV_per_atom": 0.87, "dimensions_of_bonding": 3, "is_polar": false, "nearest_neighbours_Å": {"Ir–Ir": 2.68, "Mn–Ir": 2.68, "Ni–Ir": 2.68}, "neighbours": {"Mn": "12 Ir (4 at 2.68, 4 at 2.69 and 4 at 2.72 Å) [cuboctahedron]", "Ni": "12 Ir (8 at 2.68 and 4 at 2.69 Å) [cuboctahedron]", "Ir1": "8 Ir at 2.68 Å and 4 Ni at 2.69 Å [cuboctahedron]", "Ir2": "8 Ir at 2.69 Å and 4 Mn at 2.72 Å [cuboctahedron]", "Ir3": "8 Ir (4 at 2.69 and 4 at 2.71 Å) and 4 Mn at 2.69 Å [cuboctahedron]", "Ir4": "2 Ni at 2.68 Å, 8 Ir (2 at 2.68, 4 at 2.69 and 2 at 2.71 Å) and 2 Mn at 2.68 Å [cuboctahedron]"}, "shortest_distances_of_other_pairs_Å": {"Mn–Ni": 3.77, "Mn–Mn": 3.81, "Ni–Ni": 3.81}, "lowest_mixture_of_other_formulas": [{"formula": "MnIr7", "space_group": "Fm-3m", "share_of_atoms": 0.667, "formation_energy_eV_per_atom": -0.144, "structure_is_from": "Alexandria"}, {"formula": "MnIr", "space_group": "P4/mmm", "share_of_atoms": 0.167, "formation_energy_eV_per_atom": -0.471, "structure_is_by_analogy": true}, {"formula": "NiIr", "space_group": "I4_1/amd", "share_of_atoms": 0.167, "formation_energy_eV_per_atom": -0.021, "structure_is_from": "Alexandria"}], "energy_above_that_mixture_meV_per_atom": 47}, "structure": {"cell": {"a": 3.807, "c": 11.409}, "sites": [["Mn", "2g", 0, 0, 0.3301], ["Ni", "1a", 0, 0, 0], ["Ir", "1c", 0.5, 0.5, 0], ["Ir", "2e", 0, 0.5, 0.5], ["Ir", "2h", 0.5, 0.5, 0.3334], ["Ir", "4i", 0, 0.5, 0.1649]], "relaxed_in": "r²SCAN", "before_relaxation": {"source": "a calculated one from the Alexandria database", "space_group": "P4/mmm", "cell": {"a": 3.813, "c": 11.456}, "sites": [["Mn", "2g", 0, 0, 0.3297], ["Ni", "1a", 0, 0, 0], ["Ir", "1c", 0.5, 0.5, 0], ["Ir", "2e", 0, 0.5, 0.5], ["Ir", "2h", 0.5, 0.5, 0.3339], ["Ir", "4i", 0, 0.5, 0.1687]]}}, "run_times": {"relaxation_and_ground_state": ["The learned potential PET-OMat, first guess at the structure, which DFT may not use (12 atoms): 11 s on 4 vCPUs (AMD EPYC).", "Our DFT code, r²SCAN single point, 2 runs (12 atoms, spin-polarised): 79 s (243 k-points, light settings) and 2.2 min (50 k-points) on 4 vCPUs (AMD EPYC).", "Our DFT code, r²SCAN relaxation, 4 runs (spin-polarised): from 21 s (12 atoms, 486 k-points, 4 steps) to 43 s (24 atoms, 324 k-points, 4 steps) on 16 vCPUs (AMD EPYC), summing to 2.0 min.", "Our DFT code, r²SCAN single point, 5 runs (12 atoms, spin-polarised, light settings): from 17 s (196 k-points) to 43 s (243 k-points) on 4 vCPUs (AMD EPYC), summing to 1.9 min.", "Our DFT code, r²SCAN single point, 12 runs (spin-polarised): from 13 s (24 atoms, 100 k-points, light settings) to 45 s (24 atoms, 324 k-points) on 16 vCPUs (AMD EPYC), summing to 4.6 min.", "Our DFT code, r²SCAN single point with band energies (24 atoms, 324 k-points, bands at 77 k-points, spin-polarised): 69 s on 16 vCPUs (AMD EPYC).", "Our DFT code, r²SCAN single point with density of states (24 atoms, 98 k-points, 784-point k-mesh for the density of states, spin-polarised): 56 s on 16 vCPUs (AMD EPYC).", "Our DFT code, r²SCAN+SOC single point with density of states (24 atoms, 98 k-points, 784-point k-mesh for the density of states): 2.2 min on 16 vCPUs (AMD EPYC).", "Together these used 3.3 vCPU-hours."]}}